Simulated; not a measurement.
{"formula": "Ba2Cu2O5", "space_group": "Pna2_1", "property": "surface energy and band edges", "of": {"face": "(1 1 0)", "termination": "O (out of BaO), with Cu at 0.16 Å, Ba at 0.31 Å, half a plane of O at 0.45 Å, Ba (out of BaO) at 0.99 Å and BaO at 1.37 Å beneath it as cut"}, "method": {"name": "r²SCAN on a slab, with HSE06 for the band edges that are marked so", "program": "dft", "known_error": "In our tests on ten faces, ionisation energies were on average 0.4 eV off in HSE06 and 0.8 in r²SCAN, and up to 1.1 and 1.7 too low (MgO), and seven faces' affinities 0.3 and 0.4 eV off on average, and up to 0.9 and 1.2; the surface energy is untested."}, "notes": ["The band edges are the crystal's own, and leave out the face's states in the gap.", "The cut isn't flat, but goes round some atoms.", "The cut breaks 10.1 Ba–O (2.67 to 2.76 Å) and 1.3 Cu–O (1.83 Å) bonds per nm², for the two new faces together.", "The slab is bare and stoichiometric. A learned potential (PET-OMat) chose its cut and starting positions, from which r²SCAN relaxed it, with its middle held. A reconstruction may have been missed.", "The remaining notes are on the crystal's structure and ground state.", "In our tests on oxides and fluorides of Cu or Ag that is beyond divalent, the gap in r²SCAN was typically 45 to 65% narrower than HSE06's, which may itself be too wide."], "caution": "The crystal's structure or ground state is in some doubt; see the notes after the results.", "values": {"surface_energy_J_per_m2": 0.58, "ionisation_energy_eV": 4.12, "electron_affinity_eV": 2.79, "ionisation_energy_hse06_eV": 4.78, "electron_affinity_hse06_eV": 2.21, "gap_at_face_eV": 0.37, "filled_surface_states_above_valence_top_eV": 0.27, "empty_surface_states_below_conduction_bottom_eV": 0.69, "tensile_surface_stress_averaged_over_directions_N_per_m": 0.5, "outer_atoms_move_out_from_slab_middle_A": {"O": -0.09}}, "structure": {"cell": {"a": 10.596, "b": 4.125, "c": 13.91}, "sites": [["Ba", "4a", 0.0434, 0.1818, 0], ["Ba", "4a", 0.2088, 0.171, 0.3227], ["Cu", "4a", 0.0126, 0.3406, 0.708], ["Cu", "4a", 0.2346, 0.1569, 0.6188], ["O", "4a", 0.044, 0.6642, 0.331], ["O", "4a", 0.0819, 0.3274, 0.5865], ["O", "4a", 0.1255, 0.4425, 0.1624], ["O", "4a", 0.164, 0.1617, 0.7405], ["O", "4a", 0.2085, 0.672, 0.9964]], "relaxed_in": "r²SCAN", "starting_structure": "a calculated one from the Materials Project", "slab": {"atoms": 180, "thickness_A": 19.2, "surface_cell": {"a": 11.37, "b": 13.91, "gamma": 90.0}}}, "ground_state": {"method": "r²SCAN", "program": "dft", "energy_above_hull_meV_per_atom": 28, "magnetic_order": "none"}, "notes_on_the_results": {"notes": ["The remaining notes are on the crystal's structure and ground state.", "Learned potentials relaxed some other structures of this formula and put them higher, and DFT didn't calculate them, so one may still be lower."]}, "run_times": {"this_property": ["The learned potential PET-OMat, first guess at the structure, which DFT may not use (36 atoms): 13 s on 4 vCPUs (Intel Xeon).", "The learned potential PET-OMat, screening and relaxations of candidate slabs, 4 runs (at most 128 atoms): from 2.1 min (1 face) to 8.8 min (12 faces) on 16 vCPUs (AMD EPYC), summing to 18 min.", "r²SCAN single point, 16 runs: from 20 s (108 atoms, 2 k-points, cell with vacuum) to 9.2 min (180 atoms, 9 k-points, cell with vacuum) on 16 vCPUs, summing to 31 min.", "r²SCAN single point, 2 runs (36 atoms): 58 s (20 k-points) and 1.9 min (28 k-points) on 4 vCPUs (Intel Xeon).", "r²SCAN relaxation in a fixed cell, 8 runs (cell with vacuum): from 51 s (36 atoms, 8 k-points, 7 steps) to 4.3 min (180 atoms, 4 k-points, 5 steps) on 16 vCPUs (Intel Xeon), summing to 24 min.", "r²SCAN single point with band energies, 4 runs (cell with vacuum): from 4.0 min (72 atoms, 21 k-points, bands at 26 k-points) to 13 min (180 atoms, 9 k-points, bands at 12 k-points) on 16 vCPUs (Intel Xeon), summing to 31 min.", "r²SCAN single point with band energies, 2 runs (36 atoms, bands at 1 k-point): 38 s (12 k-points) and 68 s (32 k-points) on 4 vCPUs (Intel Xeon).", "HSE06 single point with band energies (36 atoms, 24 k-points, bands at 2 k-points): 84 s on 32 vCPUs (Intel Xeon).", "HSE06 single point, 4 runs (cell with vacuum): from 3.0 min (36 atoms, 8 k-points) to 21 min (108 atoms, 4 k-points) on 16 vCPUs (Intel Xeon), summing to 34 min.", "Together these used 38 vCPU-hours.", "These runs were for 5 cuts of its faces together."]}}